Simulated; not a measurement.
{"formula": "BaLaF5", "space_group": "C2/c", "property": "Bader charges", "method": {"name": "r²SCAN, with Bader's analysis of the density", "program": "our DFT code", "known_error": "In our tests on over 100 crystals, our DFT code's and VASP's mean charges of an element differed by 0.01 e in the median, and by about 0.3 e at most, in perchlorates, where our DFT code's match a calculation with all the electrons."}, "notes": ["A Bader charge is not an oxidation state: in a salt it's usually smaller, and in an alloy it also counts how the atoms share the space.", "Our own script averages the atoms' charges, and gives any maximum of the density on a bond between two like atoms of a non-metal or metalloid to those atoms.", "The remaining notes are on the crystal's structure and ground state.", "The gap of a halide in r²SCAN is typically 25 to 35% too narrow, by our tests."], "structure": {"cell": {"a": 4.532, "b": 16.768, "c": 6.095, "beta": 92.68}, "sites": [["Ba", "4e", 0, 0.1775, 0.25], ["La", "4e", 0, 0.4241, 0.25], ["F", "4e", 0, 0.8734, 0.25], ["F", "8f", 0.0091, 0.3107, 0.0009], ["F", "8f", 0.2341, 0.4604, 0.6021]], "relaxed_in": "r²SCAN", "starting_structure": "a calculated one, made by putting other elements into a structure from the Materials Project or the Crystallography Open Database and relaxing it with the learned potential PET-OMat"}, "values": {"mean_charges_e": {"Ba": 1.74, "La": 2.36, "F": -0.82}, "mean_basin_volumes_Å3": {"Ba": 23.8, "La": 17.4, "F": 14.9}}, "ground_state": {"method": "r²SCAN", "program": "our DFT code", "energy_above_hull_meV_per_atom": 30, "magnetic_order": "none"}, "run_times": {"this_property": ["Our DFT code, r²SCAN single point with Bader charges (14 atoms, 162 k-points): 23 s on 4 vCPUs (AMD EPYC)."]}}